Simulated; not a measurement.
{"formula": "ZnCr2VO6", "space_group": "P1", "property": "band gap and magnetic moments under pressure", "method": {"name": "r²SCAN+U (U = 1 eV on Cr and 1 eV on V), from cells of slightly less and more volume with the shape and atoms relaxed, at 0 K", "program": "dft", "known_error": "In our tests of r²SCAN on nine mostly stiff crystals without moments, the gap's dE/d ln V was on average 1.0 eV from the measured one and its dE/dP 7 meV per GPa, though a soft crystal's error per GPa can be many times that, and those tests say nothing of a magnet's slopes."}, "notes": ["The remaining notes are on the crystal's structure and ground state.", "In our tests on oxides, the gap in r²SCAN with a U missed measured ones by 0.5 eV on average, and was about as often too wide as too narrow.", "r²SCAN+U can choose the wrong magnetic order, or give one to a crystal that really has none."], "caution": "The crystal's structure or ground state is in some doubt; see the notes after the results.", "values": {"gap_slope_with_pressure_meV_per_GPa": -7.8, "gap_slope_with_log_volume_eV": 1.62, "least_direct_gap_slope_with_log_volume_eV": 1.75, "log_moment_slope_with_log_volume": 0.23, "hydrostatic_bulk_modulus_GPa": 209}, "structure": {"cell": {"a": 4.979, "b": 5.024, "c": 5.366, "alpha": 90.88, "beta": 117.24, "gamma": 119.24}, "sites": [["Zn", "1a", 0, 0, 0], ["Cr", "1a", 0.4422, 0.2138, 0.6467], ["Cr", "1a", 0.4506, 0.7221, 0.158], ["V", "1a", 0.0416, 0.5201, 0.5526], ["O", "1a", 0.2692, 0.9262, 0.8613], ["O", "1a", 0.274, 0.8085, 0.3874], ["O", "1a", 0.5286, 0.5985, 0.8545], ["O", "1a", 0.5962, 0.4493, 0.3812], ["O", "1a", 0.9495, 0.1252, 0.3627], ["O", "1a", 0.9512, 0.3383, 0.8604]], "relaxed_in": "r²SCAN+U (U = 1 eV on Cr and 1 eV on V)", "starting_structure": "a calculated one from the Alexandria database"}, "ground_state": {"method": "r²SCAN+U", "program": "dft", "energy_above_hull_meV_per_atom": 76, "band_gap_eV": 0.95, "magnetic_order": "ferromagnetic", "kind_of_order_is_decided_in_this_method": false}, "notes_on_the_results": {"notes": ["With 2% less and more volume (steps of 0.02 in ln V), and the shape and atoms relaxed, in the same magnetic order, the pressure changes by +4.38 and −3.97 GPa, which is a bulk modulus of 209 GPa. Each 1% of volume changes a by 0.26%, b by 0.31% and c by 0.34%, and the angles too.", "The r²SCAN+U gap changes by −32 meV when squeezed and by +33 meV when stretched, so dE/d ln V is 1.62 eV and dE/dP is −7.8 meV per GPa.", "The least direct gap changes by −35 meV when squeezed and by +35 meV when stretched, so its dE/d ln V is 1.75 eV and its dE/dP is −8.4 meV per GPa.", "The integral of the spin density's size, which is 0.74 μB per atom, changes by −0.44% when squeezed and by +0.47% when stretched, so d ln m/d ln V is 0.23. The net moment doesn't change.", "The remaining notes are on the crystal's structure and ground state.", "The magnetic order is undecided, since the lowest states are too close to rank with confidence.", "The gap depends on the order: in r²SCAN+U and on the same k-points, another state, with opposed spins and no net moment, has a gap that is 0.30 eV wider."]}, "run_times": {"this_property": ["r²SCAN+U relaxation in a fixed cell, 9 runs (10 atoms, 448 k-points, spin-polarised): from 29 s (2 steps) to 2.6 min (6 steps) on 16 vCPUs, summing to 13 min.", "r²SCAN+U single point with band energies, 3 runs (10 atoms, 448 k-points, spin-polarised): from 28 s to 73 s (both of those: bands at 115 k-points) on 16 vCPUs, summing to 2.3 min.", "Together these used 4.0 vCPU-hours."]}}